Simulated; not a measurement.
{"material": "amorphous Nb₀.₈Ba₀.₂O₁.₆N₀.₄ on 4H-SiC", "family": "amorphous insulators on GaN and silicon carbide", "design": {"channel": "4H-SiC", "host": "Nb", "guest": "Ba", "share": 0.2, "nitrogen": 0.2}, "what": "one periodic stack of amorphous Nb₀.₈Ba₀.₂O₁.₆N₀.₄ and 4H-SiC(0001), with two interfaces", "formula": "Ba6Nb24C120H24N14O57Si120", "method": "Quenched from the melt with the learned potential PET-MAD, and partly relaxed in r²SCAN with the channel's inner planes held. The barriers use this stack's line-up, HSE06 edges for the channel, and dielectric-dependent PBE0 edges for the vibrating glass. The channel is two mirrored halves, whose backs are capped with hydrogen and face each other across a gap.", "check_against_measurements": {"summary": "Barriers for holes were compared with 18 photoemission values from three groups, mostly of simple oxides on GaN. A change of insulator within one group's values was 0.63 eV off, against 1.03 eV for predicting no change, but among the metal oxides alone it was hardly better than predicting no change. Barriers for electrons failed the same check (1.6 eV off, no better than no change), and oxynitrides, the interface's own dipole and the other properties are unchecked.", "properties": {"barrier for holes": {"bar": "missed, with an error in a change of 0.63 eV, where 0.5 was allowed and predicting no change gives 1.03", "least_change_taken_as_resolved": "0.65 eV"}}, "failed": {"barrier for electrons": "an error in a change of 1.63 eV, against a bar of 0.50 and 1.60 for predicting no change"}}, "known_limit": "Against 12 measured cases on GaN and SiC, ten of this method's conduction edges were within about 0.8 eV, as often high as low. MgO's was about 3 eV too low, and that of an oxide of Al and Ti 1.5 eV too high. So a change in the barrier for electrons between insulators was no better than predicting none.", "caveats": ["By our own rule, a cell is partly crystallised if its cations' strongest Bragg peak is over half a perfect crystal's. Glassy ones have 0.15 to 0.4 of it, and some lie between.", "The hybrid's gaps of these glasses can miss those of real films by about 2 eV either way. Silica's is 9.9 eV against a measured 8.9 (Afanas'ev and Stesmans, 2000), and MgO's barriers on GaN are 2.3 eV for holes and 0.1 for electrons, against a measured 1.2 and 2.8 (Supardan and colleagues, 2019)."], "quench_ps": 13.8, "partly_crystallised": false, "strongest_bragg_peak_of_the_cations": 0.21, "barriers_ev": {"electrons": -0.829, "holes": 1.879}, "r2scan_gap_at_one_k_point_ev": 1.261, "largest_force_left_ev_angstrom": 0.071, "structure_from_learned_potential": {"lattice_angstrom": [[9.228, 5.328, 0.0], [-9.228, 5.328, 0.0], [0.0, 0.0, 45.744]], "sites_fractional": [["Si", 0.9955, 0.4987, 0.6003], ["Si", 0.1699, 0.8311, 0.5997], ["Si", 0.0053, 0.9992, 0.5989], ["Si", 0.1625, 0.3297, 0.6007], ["Si", 0.3328, 0.6681, 0.598], ["Si", 0.3365, 0.1688, 0.6003], ["Si", 0.4974, 0.5037, 0.6], ["Si", 0.6689, 0.8371, 0.5975], ["Si", 0.5011, 0.0048, 0.599], ["Si", 0.6659, 0.3362, 0.5979], ["Si", 0.8302, 0.6658, 0.5976], ["Si", 0.8355, 0.1657, 0.6004], ["C", 0.1643, 0.6638, 0.5854], ["C", 0.3332, 0.0014, 0.5855], ["C", 0.17, 0.1683, 0.5858], ["C", 0.3297, 0.4986, 0.5861], ["C", 0.5007, 0.8369, 0.5851], ["C", 0.4988, 0.3371, 0.5857], ["C", 0.6642, 0.6677, 0.5849], ["C", 0.8369, 0.0013, 0.5853], ["C", 0.6693, 0.1684, 0.586], ["C", 0.8327, 0.5006, 0.5844], ["C", 0.0018, 0.8311, 0.5859], ["C", 0.9986, 0.3332, 0.5863], ["Si", 0.1657, 0.6657, 0.5442], ["Si", 0.3331, 0.0004, 0.5443], ["Si", 0.1676, 0.1672, 0.5445], ["Si", 0.3322, 0.4991, 0.5444], ["Si", 0.5, 0.8342, 0.5439], ["Si", 0.4993, 0.3342, 0.5443], ["Si", 0.6659, 0.6664, 0.5438], ["Si", 0.8342, 0.0006, 0.5441], ["Si", 0.6675, 0.1669, 0.5443], ["Si", 0.8335, 0.5, 0.5437], ["Si", 0.0007, 0.833, 0.5443], ["Si", 0.9997, 0.3333, 0.5447], ["C", 0.1667, 0.5, 0.5304], ["C", 0.3333, 0.8333, 0.5304], ["C", 0.1667, 1.0, 0.5304], ["C", 0.3333, 0.3333, 0.5304], ["C", 0.5, 0.6667, 0.5304], ["C", 0.5, 0.1667, 0.5304], ["C", 0.6667, 0.5, 0.5304], ["C", 0.8333, 0.8333, 0.5304], ["C", 0.6667, 1.0, 0.5304], ["C", 0.8333, 0.3333, 0.5304], ["C", 0.0, 0.6667, 0.5304], ["C", 0.0, 0.1667, 0.5304], ["Si", 0.1667, 0.5, 0.489], ["Si", 0.3333, 0.8333, 0.489], ["Si", 0.1667, 1.0, 0.489], ["Si", 0.3333, 0.3333, 0.489], ["Si", 0.5, 0.6667, 0.489], ["Si", 0.5, 0.1667, 0.489], ["Si", 0.6667, 0.5, 0.489], ["Si", 0.8333, 0.8333, 0.489], ["Si", 0.6667, 1.0, 0.489], ["Si", 0.8333, 0.3333, 0.489], ["Si", 0.0, 0.6667, 0.489], ["Si", 0.0, 0.1667, 0.489], ["C", 0.1667, 0.6667, 0.4752], ["C", 0.3333, 0.0, 0.4752], ["C", 0.1667, 0.1667, 0.4752], ["C", 0.3333, 0.5, 0.4752], ["C", 0.5, 0.8333, 0.4752], ["C", 0.5, 0.3333, 0.4752], ["C", 0.6667, 0.6667, 0.4752], ["C", 0.8333, 0.0, 0.4752], ["C", 0.6667, 0.1667, 0.4752], ["C", 0.8333, 0.5, 0.4752], ["C", 0.0, 0.8333, 0.4752], ["C", 0.0, 0.3333, 0.4752], ["Si", 0.1667, 0.6667, 0.4339], ["Si", 0.3333, 0.0, 0.4339], ["Si", 0.1667, 0.1667, 0.4339], ["Si", 0.3333, 0.5, 0.4339], ["Si", 0.5, 0.8333, 0.4339], ["Si", 0.5, 0.3333, 0.4339], ["Si", 0.6667, 0.6667, 0.4339], ["Si", 0.8333, 0.0, 0.4339], ["Si", 0.6667, 0.1667, 0.4339], ["Si", 0.8333, 0.5, 0.4339], ["Si", 0.0, 0.8333, 0.4339], ["Si", 0.0, 0.3333, 0.4339], ["C", 1.0, 0.5, 0.4203], ["C", 0.1667, 0.8333, 0.4203], ["C", 0.0, 0.0, 0.4203], ["C", 0.1667, 0.3333, 0.4203], ["C", 0.3333, 0.6667, 0.4203], ["C", 0.3333, 0.1667, 0.4203], ["C", 0.5, 0.5, 0.4203], ["C", 0.6667, 0.8333, 0.4203], ["C", 0.5, 1.0, 0.4203], ["C", 0.6667, 0.3333, 0.4203], ["C", 0.8333, 0.6667, 0.4203], ["C", 0.8333, 0.1667, 0.4203], ["Si", 1.0, 0.5, 0.3789], ["Si", 0.1667, 0.8333, 0.3789], ["Si", 0.0, 0.0, 0.3789], ["Si", 0.1667, 0.3333, 0.3789], ["Si", 0.3333, 0.6667, 0.3789], ["Si", 0.3333, 0.1667, 0.3789], ["Si", 0.5, 0.5, 0.3789], ["Si", 0.6667, 0.8333, 0.3789], ["Si", 0.5, 1.0, 0.3789], ["Si", 0.6667, 0.3333, 0.3789], ["Si", 0.8333, 0.6667, 0.3789], ["Si", 0.8333, 0.1667, 0.3789], ["C", 0.1667, 0.6667, 0.3651], ["C", 0.3333, 0.0, 0.3651], ["C", 0.1667, 0.1667, 0.3651], ["C", 0.3333, 0.5, 0.3651], ["C", 0.5, 0.8333, 0.3651], ["C", 0.5, 0.3333, 0.3651], ["C", 0.6667, 0.6667, 0.3651], ["C", 0.8333, 0.0, 0.3651], ["C", 0.6667, 0.1667, 0.3651], ["C", 0.8333, 0.5, 0.3651], ["C", 0.0, 0.8333, 0.3651], ["C", 0.0, 0.3333, 0.3651], ["H", 0.1667, 0.6667, 0.3417], ["H", 0.3333, 0.0, 0.3417], ["H", 0.1667, 0.1667, 0.3417], ["H", 0.3333, 0.5, 0.3417], ["H", 0.5, 0.8333, 0.3417], ["H", 0.5, 0.3333, 0.3417], ["H", 0.6667, 0.6667, 0.3417], ["H", 0.8333, 0.0, 0.3417], ["H", 0.6667, 0.1667, 0.3417], ["H", 0.8333, 0.5, 0.3417], ["H", 0.0, 0.8333, 0.3417], ["H", 0.0, 0.3333, 0.3417], ["Si", 0.0024, 0.5067, 0.9987], ["Si", 0.1672, 0.8333, 0.9985], ["Si", 0.0027, 0.0038, 0.0008], ["Si", 0.1684, 0.3348, 0.9998], ["Si", 0.3381, 0.6705, 0.9978], ["Si", 0.3359, 0.17, 0.9995], ["Si", 0.4998, 0.4999, 0.999], ["Si", 0.6684, 0.837, 0.9999], ["Si", 0.5032, 0.0035, 0.0003], ["Si", 0.6684, 0.3372, 0.0018], ["Si", 0.8333, 0.6715, 0.9993], ["Si", 0.835, 0.1704, 0.0001], ["C", 0.1706, 0.6695, 0.0128], ["C", 0.3338, 0.0014, 0.0126], ["C", 0.1688, 0.1688, 0.0139], ["C", 0.3344, 0.5028, 0.0131], ["C", 0.5015, 0.8356, 0.0136], ["C", 0.5006, 0.335, 0.0143], ["C", 0.6662, 0.6681, 0.013], ["C", 0.8359, 0.0037, 0.0141], ["C", 0.6689, 0.1699, 0.0144], ["C", 0.8359, 0.5058, 0.0135], ["C", 0.0016, 0.8354, 0.0134], ["C", 0.0019, 0.338, 0.0125], ["Si", 0.1677, 0.6671, 0.0543], ["Si", 0.3331, 1.0, 0.0545], ["Si", 0.1671, 0.167, 0.0551], ["Si", 0.3336, 0.5009, 0.0545], ["Si", 0.4998, 0.8332, 0.0547], ["Si", 0.4997, 0.3336, 0.0551], ["Si", 0.6664, 0.6667, 0.0546], ["Si", 0.8336, 0.0006, 0.0551], ["Si", 0.667, 0.1669, 0.0553], ["Si", 0.8342, 0.5015, 0.0549], ["Si", 0.0003, 0.8334, 0.0548], ["Si", 0.0005, 0.3345, 0.0545], ["C", 0.1667, 0.5, 0.0687], ["C", 0.3333, 0.8333, 0.0687], ["C", 0.1667, 1.0, 0.0687], ["C", 0.3333, 0.3333, 0.0687], ["C", 0.5, 0.6667, 0.0687], ["C", 0.5, 0.1667, 0.0687], ["C", 0.6667, 0.5, 0.0687], ["C", 0.8333, 0.8333, 0.0687], ["C", 0.6667, 1.0, 0.0687], ["C", 0.8333, 0.3333, 0.0687], ["C", 0.0, 0.6667, 0.0687], ["C", 0.0, 0.1667, 0.0687], ["Si", 0.1667, 0.5, 0.1101], ["Si", 0.3333, 0.8333, 0.1101], ["Si", 0.1667, 1.0, 0.1101], ["Si", 0.3333, 0.3333, 0.1101], ["Si", 0.5, 0.6667, 0.1101], ["Si", 0.5, 0.1667, 0.1101], ["Si", 0.6667, 0.5, 0.1101], ["Si", 0.8333, 0.8333, 0.1101], ["Si", 0.6667, 1.0, 0.1101], ["Si", 0.8333, 0.3333, 0.1101], ["Si", 0.0, 0.6667, 0.1101], ["Si", 0.0, 0.1667, 0.1101], ["C", 0.1667, 0.6667, 0.1239], ["C", 0.3333, 0.0, 0.1239], ["C", 0.1667, 0.1667, 0.1239], ["C", 0.3333, 0.5, 0.1239], ["C", 0.5, 0.8333, 0.1239], ["C", 0.5, 0.3333, 0.1239], ["C", 0.6667, 0.6667, 0.1239], ["C", 0.8333, 0.0, 0.1239], ["C", 0.6667, 0.1667, 0.1239], ["C", 0.8333, 0.5, 0.1239], ["C", 0.0, 0.8333, 0.1239], ["C", 0.0, 0.3333, 0.1239], ["Si", 0.1667, 0.6667, 0.1651], ["Si", 0.3333, 0.0, 0.1651], ["Si", 0.1667, 0.1667, 0.1651], ["Si", 0.3333, 0.5, 0.1651], ["Si", 0.5, 0.8333, 0.1651], ["Si", 0.5, 0.3333, 0.1651], ["Si", 0.6667, 0.6667, 0.1651], ["Si", 0.8333, 0.0, 0.1651], ["Si", 0.6667, 0.1667, 0.1651], ["Si", 0.8333, 0.5, 0.1651], ["Si", 0.0, 0.8333, 0.1651], ["Si", 0.0, 0.3333, 0.1651], ["C", 1.0, 0.5, 0.1788], ["C", 0.1667, 0.8333, 0.1788], ["C", 0.0, 0.0, 0.1788], ["C", 0.1667, 0.3333, 0.1788], ["C", 0.3333, 0.6667, 0.1788], ["C", 0.3333, 0.1667, 0.1788], ["C", 0.5, 0.5, 0.1788], ["C", 0.6667, 0.8333, 0.1788], ["C", 0.5, 1.0, 0.1788], ["C", 0.6667, 0.3333, 0.1788], ["C", 0.8333, 0.6667, 0.1788], ["C", 0.8333, 0.1667, 0.1788], ["Si", 1.0, 0.5, 0.2202], ["Si", 0.1667, 0.8333, 0.2202], ["Si", 0.0, 0.0, 0.2202], ["Si", 0.1667, 0.3333, 0.2202], ["Si", 0.3333, 0.6667, 0.2202], ["Si", 0.3333, 0.1667, 0.2202], ["Si", 0.5, 0.5, 0.2202], ["Si", 0.6667, 0.8333, 0.2202], ["Si", 0.5, 1.0, 0.2202], ["Si", 0.6667, 0.3333, 0.2202], ["Si", 0.8333, 0.6667, 0.2202], ["Si", 0.8333, 0.1667, 0.2202], ["C", 0.1667, 0.6667, 0.234], ["C", 0.3333, 0.0, 0.234], ["C", 0.1667, 0.1667, 0.234], ["C", 0.3333, 0.5, 0.234], ["C", 0.5, 0.8333, 0.234], ["C", 0.5, 0.3333, 0.234], ["C", 0.6667, 0.6667, 0.234], ["C", 0.8333, 0.0, 0.234], ["C", 0.6667, 0.1667, 0.234], ["C", 0.8333, 0.5, 0.234], ["C", 0.0, 0.8333, 0.234], ["C", 0.0, 0.3333, 0.234], ["H", 0.1667, 0.6667, 0.2573], ["H", 0.3333, 0.0, 0.2573], ["H", 0.1667, 0.1667, 0.2573], ["H", 0.3333, 0.5, 0.2573], ["H", 0.5, 0.8333, 0.2573], ["H", 0.5, 0.3333, 0.2573], ["H", 0.6667, 0.6667, 0.2573], ["H", 0.8333, 0.0, 0.2573], ["H", 0.6667, 0.1667, 0.2573], ["H", 0.8333, 0.5, 0.2573], ["H", 0.0, 0.8333, 0.2573], ["H", 0.0, 0.3333, 0.2573], ["O", 0.6108, 0.8082, 0.8286], ["N", 0.6274, 0.0353, 0.8581], ["Nb", 0.8789, 0.8022, 0.7032], ["N", 0.9941, 0.8196, 0.9156], ["Nb", 0.3227, 0.3327, 0.9387], ["O", 0.9393, 0.365, 0.7173], ["O", 0.8368, 0.6886, 0.9629], ["O", 0.7882, 0.7264, 0.7395], ["N", 0.4452, 0.7553, 0.6835], ["O", 0.5787, 0.0921, 0.6898], ["N", 0.4863, 0.7009, 0.8819], ["O", 0.5603, 0.6549, 0.7766], ["O", 0.8648, 0.5142, 0.9116], ["O", 0.7816, 0.5797, 0.7875], ["Nb", 0.3614, 0.8577, 0.6592], ["N", 0.0971, 0.2192, 0.6963], ["O", 0.9709, 0.6109, 0.7463], ["N", 0.0585, 0.908, 0.7316], ["Nb", 0.8288, 0.5132, 0.6572], ["O", 0.8115, 0.6517, 0.6332], ["Ba", 0.5647, 0.4565, 0.7353], ["O", 0.3625, 0.1763, 0.636], ["N", 0.6345, 0.2946, 0.8303], ["Nb", 0.5553, 0.6954, 0.6613], ["O", 0.6682, 0.8378, 0.6338], ["O", 0.159, 0.8228, 0.9628], ["Nb", 0.1664, 0.2819, 0.7331], ["O", 0.3074, 0.4691, 0.7269], ["O", 0.1625, 0.235, 0.8121], ["O", 0.2748, 0.1946, 0.7468], ["O", 0.8772, 0.3661, 0.799], ["Ba", 0.3315, 0.0166, 0.9171], ["O", 0.3448, 0.6827, 0.6339], ["O", 0.4881, 0.483, 0.9638], ["O", 0.0355, 0.2953, 0.7633], ["O", 0.6615, 0.5781, 0.8371], ["Ba", 0.393, 0.4327, 0.8661], ["O", 0.2759, 0.9121, 0.69], ["O", 0.0004, 0.9998, 0.9644], ["O", 0.6683, 0.1864, 0.9161], ["Nb", 0.965, 0.7825, 0.7652], ["Nb", 0.94, 0.4341, 0.7574], ["O", 0.1061, 0.7854, 0.791], ["Nb", 0.8755, 0.8604, 0.9375], ["Nb", 0.3647, 0.6858, 0.9184], ["O", 0.8224, 0.1652, 0.9644], ["Nb", 0.7306, 0.2137, 0.7159], ["O", 0.1373, 0.0012, 0.8394], ["O", 0.3162, 0.4851, 0.9163], ["N", 0.6604, 0.3429, 0.6353], ["O", 0.9071, 0.1691, 0.8253], ["Nb", 0.7696, 0.4882, 0.824], ["O", 0.7832, 0.9453, 0.9109], ["Ba", 0.3518, 0.0563, 0.8044], ["O", 0.8476, 0.1548, 0.6365], ["O", 0.1747, 0.3218, 0.9643], ["N", 0.0256, 0.0084, 0.636], ["O", 0.6724, 0.3456, 0.9663], ["O", 0.3511, 0.6782, 0.9619], ["N", 0.4976, 0.0178, 0.6374], ["O", 0.1313, 0.5446, 0.7828], ["N", 0.1968, 0.6953, 0.9094], ["O", 0.5172, 0.0099, 0.9647], ["O", 0.5276, 0.3629, 0.912], ["O", 0.2987, 0.8069, 0.8311], ["O", 0.1433, 0.3128, 0.6364], ["Nb", 0.5204, 0.2031, 0.662], ["N", 0.8931, 0.88, 0.7949], ["O", 0.8638, 0.9519, 0.6865], ["O", 0.3754, 0.9986, 0.7473], ["O", 0.5103, 0.8989, 0.9141], ["O", 0.4909, 0.5257, 0.6361], ["Nb", 0.9855, 0.0154, 0.8282], ["O", 0.1609, 0.4876, 0.8344], ["Nb", 0.068, 0.3389, 0.8066], ["Nb", 0.647, 0.8807, 0.8732], ["O", 0.002, 0.5257, 0.9633], ["O", 0.4064, 0.208, 0.6968], ["O", 0.3371, 0.1802, 0.9637], ["O", 0.662, 0.6591, 0.689], ["O", 0.2482, 0.2096, 0.908], ["Nb", 0.674, 0.0067, 0.9413], ["O", 0.9616, 0.5953, 0.8409], ["O", 0.1945, 0.8222, 0.6349], ["O", 0.9323, 0.6791, 0.6855], ["N", 0.6817, 0.8581, 0.9626], ["Nb", 0.2771, 0.0382, 0.7208], ["O", 0.7025, 0.3697, 0.6886], ["N", 0.9723, 0.4963, 0.6382], ["O", 0.7347, 0.0662, 0.7328], ["Ba", 0.4998, 0.8286, 0.7446], ["Nb", 0.689, 0.3604, 0.9258], ["Nb", 0.7026, 0.1523, 0.825], ["O", 0.5921, 0.0443, 0.7952], ["Nb", 0.1385, 0.6565, 0.8193], ["O", 0.8495, 0.9192, 0.8565], ["Nb", 0.0357, 0.669, 0.9318], ["Nb", 0.9854, 0.1207, 0.6586], ["O", 0.7241, 0.32, 0.7492], ["Nb", 0.6872, 0.7237, 0.8066], ["Ba", 0.1686, 0.4943, 0.6772]]}, "structure_after_r2scan": {"lattice_angstrom": [[9.228, 5.328, 0.0], [-9.228, 5.328, 0.0], [0.0, 0.0, 45.744]], "sites_fractional": [["Si", 0.9952, 0.4967, 0.6002], ["Si", 0.1703, 0.8298, 0.5997], ["Si", 0.0045, 0.9969, 0.5987], ["Si", 0.1615, 0.3272, 0.6004], ["Si", 0.3316, 0.6663, 0.5981], ["Si", 0.3358, 0.1669, 0.5998], ["Si", 0.4965, 0.5018, 0.5999], ["Si", 0.6683, 0.8348, 0.5976], ["Si", 0.4998, 0.0024, 0.5988], ["Si", 0.6645, 0.3339, 0.5979], ["Si", 0.8298, 0.6634, 0.598], ["Si", 0.8347, 0.1633, 0.6003], ["C", 0.1638, 0.6623, 0.5854], ["C", 0.3325, 0.9998, 0.5854], ["C", 0.1693, 0.1664, 0.5857], ["C", 0.3289, 0.4969, 0.5863], ["C", 0.5001, 0.8347, 0.5853], ["C", 0.4981, 0.3356, 0.5856], ["C", 0.6641, 0.666, 0.5851], ["C", 0.8361, 0.9992, 0.5853], ["C", 0.6686, 0.1666, 0.5861], ["C", 0.832, 0.4988, 0.5845], ["C", 0.0012, 0.8288, 0.5861], ["C", 0.9979, 0.3313, 0.5862], ["Si", 0.1655, 0.6653, 0.5442], ["Si", 0.3328, 0.9999, 0.5442], ["Si", 0.1676, 0.1669, 0.5444], ["Si", 0.332, 0.4987, 0.5444], ["Si", 0.4999, 0.8339, 0.5439], ["Si", 0.4993, 0.3341, 0.5442], ["Si", 0.6659, 0.6661, 0.5439], ["Si", 0.834, 0.0001, 0.544], ["Si", 0.6674, 0.1665, 0.5443], ["Si", 0.8333, 0.4996, 0.5437], ["Si", 0.0006, 0.8324, 0.5443], ["Si", 0.9995, 0.3331, 0.5446], ["C", 0.1667, 0.5, 0.5304], ["C", 0.3333, 0.8333, 0.5304], ["C", 0.1667, 1.0, 0.5304], ["C", 0.3333, 0.3333, 0.5304], ["C", 0.5, 0.6667, 0.5304], ["C", 0.5, 0.1667, 0.5304], ["C", 0.6667, 0.5, 0.5304], ["C", 0.8333, 0.8333, 0.5304], ["C", 0.6667, 1.0, 0.5304], ["C", 0.8333, 0.3333, 0.5304], ["C", 0.0, 0.6667, 0.5304], ["C", 0.0, 0.1667, 0.5304], ["Si", 0.1667, 0.5, 0.489], ["Si", 0.3333, 0.8333, 0.489], ["Si", 0.1667, 1.0, 0.489], ["Si", 0.3333, 0.3333, 0.489], ["Si", 0.5, 0.6667, 0.489], ["Si", 0.5, 0.1667, 0.489], ["Si", 0.6667, 0.5, 0.489], ["Si", 0.8333, 0.8333, 0.489], ["Si", 0.6667, 1.0, 0.489], ["Si", 0.8333, 0.3333, 0.489], ["Si", 0.0, 0.6667, 0.489], ["Si", 0.0, 0.1667, 0.489], ["C", 0.1667, 0.6667, 0.4752], ["C", 0.3333, 0.0, 0.4752], ["C", 0.1667, 0.1667, 0.4752], ["C", 0.3333, 0.5, 0.4752], ["C", 0.5, 0.8333, 0.4752], ["C", 0.5, 0.3333, 0.4752], ["C", 0.6667, 0.6667, 0.4752], ["C", 0.8333, 0.0, 0.4752], ["C", 0.6667, 0.1667, 0.4752], ["C", 0.8333, 0.5, 0.4752], ["C", 0.0, 0.8333, 0.4752], ["C", 0.0, 0.3333, 0.4752], ["Si", 0.1667, 0.6667, 0.4339], ["Si", 0.3333, 0.0, 0.4339], ["Si", 0.1667, 0.1667, 0.4339], ["Si", 0.3333, 0.5, 0.4339], ["Si", 0.5, 0.8333, 0.4339], ["Si", 0.5, 0.3333, 0.4339], ["Si", 0.6667, 0.6667, 0.4339], ["Si", 0.8333, 0.0, 0.4339], ["Si", 0.6667, 0.1667, 0.4339], ["Si", 0.8333, 0.5, 0.4339], ["Si", 0.0, 0.8333, 0.4339], ["Si", 0.0, 0.3333, 0.4339], ["C", 1.0, 0.5, 0.4203], ["C", 0.1667, 0.8333, 0.4203], ["C", 0.0, 0.0, 0.4203], ["C", 0.1667, 0.3333, 0.4203], ["C", 0.3333, 0.6667, 0.4203], ["C", 0.3333, 0.1667, 0.4203], ["C", 0.5, 0.5, 0.4203], ["C", 0.6667, 0.8333, 0.4203], ["C", 0.5, 1.0, 0.4203], ["C", 0.6667, 0.3333, 0.4203], ["C", 0.8333, 0.6667, 0.4203], ["C", 0.8333, 0.1667, 0.4203], ["Si", 1.0, 0.5, 0.3789], ["Si", 0.1667, 0.8333, 0.3789], ["Si", 0.0, 0.0, 0.3789], ["Si", 0.1667, 0.3333, 0.3789], ["Si", 0.3333, 0.6667, 0.3789], ["Si", 0.3333, 0.1667, 0.3789], ["Si", 0.5, 0.5, 0.3789], ["Si", 0.6667, 0.8333, 0.3789], ["Si", 0.5, 1.0, 0.3789], ["Si", 0.6667, 0.3333, 0.3789], ["Si", 0.8333, 0.6667, 0.3789], ["Si", 0.8333, 0.1667, 0.3789], ["C", 0.1667, 0.6667, 0.3651], ["C", 0.3333, 0.0, 0.3651], ["C", 0.1667, 0.1667, 0.3651], ["C", 0.3333, 0.5, 0.3651], ["C", 0.5, 0.8333, 0.3651], ["C", 0.5, 0.3333, 0.3651], ["C", 0.6667, 0.6667, 0.3651], ["C", 0.8333, 0.0, 0.3651], ["C", 0.6667, 0.1667, 0.3651], ["C", 0.8333, 0.5, 0.3651], ["C", 0.0, 0.8333, 0.3651], ["C", 0.0, 0.3333, 0.3651], ["H", 0.1667, 0.6667, 0.3417], ["H", 0.3333, 0.0, 0.3417], ["H", 0.1667, 0.1667, 0.3417], ["H", 0.3333, 0.5, 0.3417], ["H", 0.5, 0.8333, 0.3417], ["H", 0.5, 0.3333, 0.3417], ["H", 0.6667, 0.6667, 0.3417], ["H", 0.8333, 0.0, 0.3417], ["H", 0.6667, 0.1667, 0.3417], ["H", 0.8333, 0.5, 0.3417], ["H", 0.0, 0.8333, 0.3417], ["H", 0.0, 0.3333, 0.3417], ["Si", 0.0008, 0.5042, 0.9992], ["Si", 0.1658, 0.8313, 0.9991], ["Si", 0.0011, 0.0012, 0.0011], ["Si", 0.1668, 0.3323, 0.0003], ["Si", 0.3361, 0.6679, 0.9986], ["Si", 0.3343, 0.1676, 0.0001], ["Si", 0.4979, 0.4975, 0.9992], ["Si", 0.6672, 0.8352, 0.0003], ["Si", 0.5016, 0.0009, 0.0004], ["Si", 0.6669, 0.3349, 0.0018], ["Si", 0.8319, 0.669, 0.9999], ["Si", 0.8333, 0.1678, 0.0003], ["C", 0.1691, 0.6674, 0.0131], ["C", 0.3329, 0.9995, 0.0126], ["C", 0.1673, 0.1665, 0.0141], ["C", 0.3331, 0.5006, 0.0132], ["C", 0.5, 0.8337, 0.0137], ["C", 0.4997, 0.3333, 0.0143], ["C", 0.6647, 0.6661, 0.013], ["C", 0.835, 0.002, 0.0141], ["C", 0.6673, 0.1679, 0.0143], ["C", 0.8342, 0.5032, 0.0136], ["C", 0.0004, 0.8335, 0.0136], ["C", 0.0004, 0.3356, 0.0125], ["Si", 0.1673, 0.6667, 0.0545], ["Si", 0.333, 0.9996, 0.0546], ["Si", 0.1667, 0.1664, 0.0552], ["Si", 0.3333, 0.5004, 0.0546], ["Si", 0.4997, 0.8329, 0.0549], ["Si", 0.4996, 0.3333, 0.0551], ["Si", 0.6659, 0.6662, 0.0547], ["Si", 0.8335, 0.0003, 0.0551], ["Si", 0.6666, 0.1665, 0.0552], ["Si", 0.8337, 0.501, 0.0549], ["Si", 0.0, 0.8331, 0.0549], ["Si", 0.0001, 0.3339, 0.0546], ["C", 0.1667, 0.5, 0.0687], ["C", 0.3333, 0.8333, 0.0687], ["C", 0.1667, 1.0, 0.0687], ["C", 0.3333, 0.3333, 0.0687], ["C", 0.5, 0.6667, 0.0687], ["C", 0.5, 0.1667, 0.0687], ["C", 0.6667, 0.5, 0.0687], ["C", 0.8333, 0.8333, 0.0687], ["C", 0.6667, 1.0, 0.0687], ["C", 0.8333, 0.3333, 0.0687], ["C", 0.0, 0.6667, 0.0687], ["C", 0.0, 0.1667, 0.0687], ["Si", 0.1667, 0.5, 0.1101], ["Si", 0.3333, 0.8333, 0.1101], ["Si", 0.1667, 1.0, 0.1101], ["Si", 0.3333, 0.3333, 0.1101], ["Si", 0.5, 0.6667, 0.1101], ["Si", 0.5, 0.1667, 0.1101], ["Si", 0.6667, 0.5, 0.1101], ["Si", 0.8333, 0.8333, 0.1101], ["Si", 0.6667, 1.0, 0.1101], ["Si", 0.8333, 0.3333, 0.1101], ["Si", 0.0, 0.6667, 0.1101], ["Si", 0.0, 0.1667, 0.1101], ["C", 0.1667, 0.6667, 0.1239], ["C", 0.3333, 0.0, 0.1239], ["C", 0.1667, 0.1667, 0.1239], ["C", 0.3333, 0.5, 0.1239], ["C", 0.5, 0.8333, 0.1239], ["C", 0.5, 0.3333, 0.1239], ["C", 0.6667, 0.6667, 0.1239], ["C", 0.8333, 0.0, 0.1239], ["C", 0.6667, 0.1667, 0.1239], ["C", 0.8333, 0.5, 0.1239], ["C", 0.0, 0.8333, 0.1239], ["C", 0.0, 0.3333, 0.1239], ["Si", 0.1667, 0.6667, 0.1651], ["Si", 0.3333, 0.0, 0.1651], ["Si", 0.1667, 0.1667, 0.1651], ["Si", 0.3333, 0.5, 0.1651], ["Si", 0.5, 0.8333, 0.1651], ["Si", 0.5, 0.3333, 0.1651], ["Si", 0.6667, 0.6667, 0.1651], ["Si", 0.8333, 0.0, 0.1651], ["Si", 0.6667, 0.1667, 0.1651], ["Si", 0.8333, 0.5, 0.1651], ["Si", 0.0, 0.8333, 0.1651], ["Si", 0.0, 0.3333, 0.1651], ["C", 1.0, 0.5, 0.1788], ["C", 0.1667, 0.8333, 0.1788], ["C", 0.0, 0.0, 0.1788], ["C", 0.1667, 0.3333, 0.1788], ["C", 0.3333, 0.6667, 0.1788], ["C", 0.3333, 0.1667, 0.1788], ["C", 0.5, 0.5, 0.1788], ["C", 0.6667, 0.8333, 0.1788], ["C", 0.5, 1.0, 0.1788], ["C", 0.6667, 0.3333, 0.1788], ["C", 0.8333, 0.6667, 0.1788], ["C", 0.8333, 0.1667, 0.1788], ["Si", 1.0, 0.5, 0.2202], ["Si", 0.1667, 0.8333, 0.2202], ["Si", 0.0, 0.0, 0.2202], ["Si", 0.1667, 0.3333, 0.2202], ["Si", 0.3333, 0.6667, 0.2202], ["Si", 0.3333, 0.1667, 0.2202], ["Si", 0.5, 0.5, 0.2202], ["Si", 0.6667, 0.8333, 0.2202], ["Si", 0.5, 1.0, 0.2202], ["Si", 0.6667, 0.3333, 0.2202], ["Si", 0.8333, 0.6667, 0.2202], ["Si", 0.8333, 0.1667, 0.2202], ["C", 0.1667, 0.6667, 0.234], ["C", 0.3333, 0.0, 0.234], ["C", 0.1667, 0.1667, 0.234], ["C", 0.3333, 0.5, 0.234], ["C", 0.5, 0.8333, 0.234], ["C", 0.5, 0.3333, 0.234], ["C", 0.6667, 0.6667, 0.234], ["C", 0.8333, 0.0, 0.234], ["C", 0.6667, 0.1667, 0.234], ["C", 0.8333, 0.5, 0.234], ["C", 0.0, 0.8333, 0.234], ["C", 0.0, 0.3333, 0.234], ["H", 0.1667, 0.6667, 0.2573], ["H", 0.3333, 0.0, 0.2573], ["H", 0.1667, 0.1667, 0.2573], ["H", 0.3333, 0.5, 0.2573], ["H", 0.5, 0.8333, 0.2573], ["H", 0.5, 0.3333, 0.2573], ["H", 0.6667, 0.6667, 0.2573], ["H", 0.8333, 0.0, 0.2573], ["H", 0.6667, 0.1667, 0.2573], ["H", 0.8333, 0.5, 0.2573], ["H", 0.0, 0.8333, 0.2573], ["H", 0.0, 0.3333, 0.2573], ["O", 0.5969, 0.7792, 0.8298], ["N", 0.6135, 0.0137, 0.8563], ["Nb", 0.8771, 0.7897, 0.7038], ["N", 0.9939, 0.8179, 0.9162], ["Nb", 0.3192, 0.3273, 0.9398], ["O", 0.9371, 0.3454, 0.7175], ["O", 0.8357, 0.6849, 0.9634], ["O", 0.7821, 0.706, 0.7398], ["N", 0.4483, 0.7474, 0.6836], ["O", 0.569, 0.0779, 0.6893], ["N", 0.4858, 0.6828, 0.8836], ["O", 0.5422, 0.6279, 0.777], ["O", 0.8595, 0.5101, 0.9126], ["O", 0.7636, 0.5534, 0.7874], ["Nb", 0.3629, 0.8518, 0.6594], ["N", 0.0961, 0.2029, 0.6956], ["O", 0.9596, 0.5865, 0.7474], ["N", 0.0525, 0.8909, 0.733], ["Nb", 0.8283, 0.5057, 0.6575], ["O", 0.8119, 0.6464, 0.6337], ["Ba", 0.5601, 0.4395, 0.7349], ["O", 0.3628, 0.1737, 0.6357], ["N", 0.6139, 0.261, 0.8269], ["Nb", 0.5617, 0.6917, 0.6613], ["O", 0.6703, 0.8368, 0.6339], ["O", 0.1576, 0.82, 0.9632], ["Nb", 0.1604, 0.2677, 0.7328], ["O", 0.2977, 0.4557, 0.7268], ["O", 0.148, 0.2099, 0.8128], ["O", 0.2701, 0.1833, 0.7466], ["O", 0.8631, 0.3361, 0.7986], ["Ba", 0.3255, 0.0087, 0.919], ["O", 0.3422, 0.6793, 0.6341], ["O", 0.4852, 0.4801, 0.9638], ["O", 0.0285, 0.2736, 0.7637], ["O", 0.6356, 0.5414, 0.8368], ["Ba", 0.369, 0.4113, 0.8665], ["O", 0.2709, 0.8951, 0.691], ["O", 0.9983, 0.9949, 0.9645], ["O", 0.6659, 0.18, 0.9157], ["Nb", 0.9521, 0.7611, 0.7661], ["Nb", 0.9309, 0.4103, 0.7576], ["O", 0.0891, 0.7562, 0.7924], ["Nb", 0.8722, 0.8537, 0.9381], ["Nb", 0.3608, 0.6782, 0.9199], ["O", 0.8187, 0.1591, 0.9644], ["Nb", 0.7268, 0.195, 0.7149], ["O", 0.1209, 0.9768, 0.8405], ["O", 0.3091, 0.4776, 0.917], ["N", 0.659, 0.3389, 0.6354], ["O", 0.8906, 0.1392, 0.8246], ["Nb", 0.7472, 0.4564, 0.8233], ["O", 0.7785, 0.9399, 0.9111], ["Ba", 0.3336, 0.0236, 0.8057], ["O", 0.8463, 0.1501, 0.6365], ["O", 0.1713, 0.3172, 0.9647], ["N", 0.0262, 0.0032, 0.6358], ["O", 0.6696, 0.3412, 0.9661], ["O", 0.3486, 0.6746, 0.9625], ["N", 0.498, 0.0139, 0.6372], ["O", 0.1169, 0.5185, 0.7841], ["N", 0.193, 0.6877, 0.911], ["O", 0.5144, 0.0031, 0.9646], ["O", 0.5231, 0.3563, 0.9123], ["O", 0.2755, 0.7748, 0.8336], ["O", 0.1404, 0.3064, 0.6361], ["Nb", 0.5175, 0.1953, 0.6614], ["N", 0.8781, 0.8506, 0.796], ["O", 0.8623, 0.9371, 0.686], ["O", 0.3671, 0.9868, 0.7475], ["O", 0.5074, 0.8886, 0.9132], ["O", 0.4905, 0.5222, 0.6362], ["Nb", 0.968, 0.9884, 0.8293], ["O", 0.1418, 0.4574, 0.8359], ["Nb", 0.0535, 0.3128, 0.8071], ["Nb", 0.6372, 0.8636, 0.8747], ["O", 0.0006, 0.5213, 0.9637], ["O", 0.4041, 0.1961, 0.6967], ["O", 0.3341, 0.176, 0.9642], ["O", 0.6623, 0.6463, 0.6892], ["O", 0.2444, 0.2043, 0.9087], ["Nb", 0.6716, 0.0022, 0.9414], ["O", 0.9367, 0.5575, 0.8412], ["O", 0.1988, 0.8228, 0.635], ["O", 0.9318, 0.6664, 0.6866], ["N", 0.6787, 0.8551, 0.9629], ["Nb", 0.2715, 0.0257, 0.7205], ["O", 0.7035, 0.3569, 0.6886], ["N", 0.972, 0.492, 0.6382], ["O", 0.7293, 0.0457, 0.7311], ["Ba", 0.4917, 0.8135, 0.7457], ["Nb", 0.6843, 0.3531, 0.9258], ["Nb", 0.6852, 0.1195, 0.8225], ["O", 0.5703, 0.0018, 0.7938], ["Nb", 0.1174, 0.626, 0.8208], ["O", 0.8353, 0.8938, 0.858], ["Nb", 0.0311, 0.6646, 0.933], ["Nb", 0.9825, 0.1121, 0.6581], ["O", 0.7161, 0.2934, 0.7488], ["Nb", 0.6674, 0.6922, 0.8072], ["Ba", 0.1704, 0.4842, 0.6766]]}, "definitions": "The barrier for holes is the channel's valence edge less the insulator's, and that for electrons is the insulator's conduction edge less the channel's. By our own rule, the glass's valence edge passes over one filled level for every 20 anions, which in oxides usually puts it 0.2 to 0.7 eV under the highest, and with nitrogen can put it further. Its conduction edge passes over up to as many empty levels that are spread over fewer than ten atoms.", "run_times": ["r²SCAN and HSE06 on the channel's crystal (8 atoms): 8 s on 16 vCPUs (Intel Xeon).", "melt, quench and vibrations of the glass with PET-MAD, 6 runs (105 atoms): 2,653 to 2,904 s each on 4 vCPUs (AMD EPYC).", "r²SCAN relaxation of the glass in the DFT code, 6 runs (105 atoms): 193 to 1,558 s each on 16 vCPUs (AMD EPYC, Intel Xeon).", "levels of the glass in the DFT code, once with HSE06 and twice with dielectric-dependent PBE0, 6 runs (105 atoms): 345 to 548 s each on 16 vCPUs (AMD EPYC, Intel Xeon).", "melt and quench of the insulator on the channel with PET-MAD, 10 runs (269 atoms): 1,257 to 3,657 s each on 16 vCPUs (AMD EPYC).", "r²SCAN relaxation of the stack in the DFT code, 10 runs (365 atoms): 200 to 943 s each on 16 vCPUs (AMD EPYC, Intel Xeon)."]}